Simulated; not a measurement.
{"formula": "La8CoIr3", "space_group": "R-3m", "property": "electric field gradients and quadrupole couplings", "method": {"name": "r²SCAN+rVV10", "program": "our DFT code", "known_error": "In our tests on 74 crystals, none a known magnet or with a U, 83 quadrupole couplings lay typically 10% from the measured ones, but small ones can be far off, and in four salts with nearly degenerate d orbitals Fe's Mössbauer splittings were mostly 1.6 to 3 times too large."}, "notes": ["The gradients are for atoms at rest. Vzz is the tensor's principal value of largest size. A coupling is the size of eQVzz/h, for the isotope's tabulated quadrupole moment Q (Stone, IAEA, INDC(NDS)-0833, 2021). A site's number counts its element's sites in the structure's order. The gradients are calculated with harder PAW data than usual, which can change the gradients at elements other than Ir by about a tenth.", "Spin–orbit coupling is left out, which can move the gradients at and beside Ir. In our tests it moved some heavy elements' by next to nothing, and Bi's in Bi₂Se₃ by over half.", "The gradient at Ir is less sure than the known error says. In our repeats of gradients over 0.3 × 10²¹ V/m² that passed our other checks, our DFT code's and VASP's sizes differed by over a quarter at 17 of 48 sites of Ni and 12 of 44 of Ir, against 4% of all others.", "The remaining notes are on the crystal's structure and ground state.", "r²SCAN puts the magnetic metals Cr, Fe and Co too low in energy beside many of their compounds, so one that has been made can seem unstable, most of all where that element is among its competing phases."], "caution": "Some of these results are doubtful; see the notes after them.", "structure": {"cell": {"a": 8.554, "c": 17.407}, "sites": [["La", "6c", 0, 0, 0.2516], ["La", "18h", 0.1626, 0.8374, 0.0819], ["Co", "3a", 0, 0, 0], ["Ir", "9e", 0.5, 0, 0]], "relaxed_in": "r²SCAN+rVV10", "starting_structure": "a calculated one from the Alexandria database"}, "values": {"sites": {"La1": {"Vzz_1e21_V_per_m2": 8.17, "asymmetry": 0.0, "isotope": "139La", "quadrupole_coupling_size_MHz": 40.7, "highest_NQR_line_MHz": 8.72}, "La2": {"Vzz_1e21_V_per_m2": 8.04, "asymmetry": 0.25, "isotope": "139La", "quadrupole_coupling_size_MHz": 40.1, "highest_NQR_line_MHz": 8.53}, "Co": {"Vzz_1e21_V_per_m2": -1.73, "asymmetry": 0.0, "isotope": "59Co", "quadrupole_coupling_size_MHz": 17.6, "highest_NQR_line_MHz": 3.77}}}, "ground_state": {"method": "r²SCAN+rVV10", "program": "our DFT code", "energy_above_hull_meV_per_atom": 63, "magnetic_order": "ferromagnetic"}, "notes_on_the_results": {"notes": ["The run for the nuclei lost most of the crystal's weak moments, so its values aren't those of the magnetic state.", "At Ir, a coarser mesh of k-points changes the gradient by 7%.", "Among the atoms of Ir, Vzz lies along 3 different directions.", "By Löwdin's projections, Ir's d orbitals hold 8.09 electrons, and dxy + dx²−y² − (dxz + dyz)/2 − dz² is −0.02, with z along the axis of Vzz. These counts move charge from anions to cations, so they compare only between sites with like neighbours, and to about 0.03 electron. A positive imbalance makes Vzz more positive, but uneven p orbitals, which aren't counted, often outweigh it.", "At La1, La2 and Co, a coarser mesh of k-points may change the gradient by up to a quarter, or by 0.04 × 10²¹ V/m² where it is small.", "The remaining notes are on the crystal's structure and ground state.", "The crystal's strongest bonds, judged by their lengths, formed layers before its relaxation, and now form a three-dimensional network.", "DFT often gives a metal weak moments that the real one lacks, so this one's may not be real."]}, "run_times": {"this_property": ["Our DFT code, r²SCAN+rVV10 single point with electric field gradients, 2 runs (12 atoms, spin-polarised, 800 eV cutoff): 2.6 min (7×7×7 k-mesh) and 9.3 min (676 k-points) on 16 vCPUs (AMD EPYC).", "Our DFT code, r²SCAN+rVV10 single point (12 atoms, 7×7×7 k-mesh, spin-polarised): 2.5 min on 16 vCPUs (AMD EPYC).", "Together these used 3.8 vCPU-hours."]}}